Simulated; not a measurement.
{"step": "Al(C2H5)* → Al* + C2H5*", "face": "Al₃Ti(110)", "about": "Part of a network of reactions for the thermal atomic layer deposition of Al3Ti on itself. The slab was cut from the crystal at rev-vdW-DF2's lattice (a = 3.833, c = 8.610 Å), and is 8.1 Å thick, with its lowest 57% of atoms held and Al outermost. In rev-vdW-DF2 it had the lowest surface energy of 23 endings of 9 low-index faces that aren't polar, each in its smallest cell, at chemical potentials midway between those of the film's equilibria with its two neighbouring solids. In rev-vdW-DF2's tests of this slab with Cl, CO and an adatom, a finer k-mesh than the energies' moved an energy of adsorption by up to 0.03 eV (1.9%), a wider cell (where the site was the same) by 0.007 eV (0.5%), and more held layers by 0.07 eV (4.5%), where the percentages are of those energies' mean size.", "method": "Plane-wave PAW DFT in our DFT code. rev-vdW-DF2 made the structures and vibrations, from starts that learned potentials proposed, and r²SCAN+rVV10, optB88-vdW and RPBE are single points on those structures. optB88-vdW is close kin to rev-vdW-DF2, so their agreement shows little, and RPBE has no dispersion, so it binds large fragments too weakly. A star marks what is adsorbed. Each fragment is alone in its cell on a clean face, where a film that grows is crowded and rough. Energies are electronic, with no zero-point energy unless they say so. The slab is Al66Ti18, with its lowest 48 atoms held, in a cell of 1.40 nm² by 25 Å, with a dipole correction. Its k-mesh is 2×2 shifted for structures and 3×3 shifted for energies, which are extrapolated from a Gaussian smearing of 0.2 eV. Each energy had a search for lower electronic states. rev-vdW-DF2's also tested for a magnet, and the other methods have spin only where it found one. Wavenumbers are with the slab held still, so by the reduced mass the stretch of a bond to one of its atoms is too low, by up to about half where that atom is much the lighter. Reactants and products are each at their lowest found, and apart, from runs that aren't among those timed here. Atoms count as bonded within 1.22 times the sum of their covalent radii plus 0.1 Å, and hollows of different stacking aren't told apart.", "search": "The learned potential PET-MAD began 18 scans and 40 guesses with the bonds half made, and refined the lowest, which it also tried at 24 other places. Another learned potential climbed from 32 copies of the lowest tops. DFT tried 4 of the lowest paths, and a lower one may exist. Moves between sites and conformers are taken to be faster than the step. One calculator jumped between all these structures, which is the likely cause of any warning on its trajectory's energy.", "known_errors": ["Against 15 barriers of small molecules on Ru, Rh, Ir and NiAl, derived from measurements (three are those of functionals that match molecular beams, one of them RPBE), the mean absolute error was 0.41 eV (46% of the mean size) in rev-vdW-DF2, 0.50 (55%) in r²SCAN+rVV10, 0.35 (39%) in optB88-vdW and 0.16 (18%) in RPBE. On average rev-vdW-DF2 put the 7 from the gas 0.56 eV (77%) too low, the 5 splittings on the surface 0.29 eV (31%) too low and the 3 recombinations 0.28 eV (22%) too high. In rev-vdW-DF2, 29 differences between them of over 0.2 eV (0.87 on average) were 58% off, and 86% had the right sign. So rev-vdW-DF2 missed our pass mark (0.2 eV and 25%, with differences under 50% off and 85% right in sign). RPBE met it. Trends between faces are barely tested. No measured case had a halogen, a precursor or a large ligand, or was on Mo or a silicide.", "In all 26 whole reactions that were checked against tabulated enthalpies (of metal halides, carbonyls and RuO₄), all four methods put the way from the gaseous precursor to the film too far uphill, by a mean 1.6 to 1.9 eV a molecule (47% to 57% of the mean size). Their spread doesn't show this error, and how it's shared among the steps is unknown.", "A random 162 steps were searched again on PET-MAD alone, about three times as hard and from another seed. In rev-vdW-DF2 its top was over 0.1 eV lower (about 14% of a typical barrier) in 24, and that much higher in 11. Only 10 of the lower ones were converged saddles that lead to the products, and those were at most 0.5 eV lower.", "As a test of the program alone, VASP made r²SCAN+rVV10 single points on the same structures for 1099 steps of smaller fragments without spin. Its barriers differed from our DFT code's by a mean 0.004 eV (0.6% of their mean size), and by at most 0.03."], "outcome": "The top is a saddle that was converged on DFT's forces, with a negative curvature along its mode. DFT relaxations from its two sides gave the structures before and after it. Those could stop at 0.05 eV/Å, so either may be a shelf and no true minimum.", "top_above_the_reactants_eV": {"rev-vdW-DF2": 1.06, "r²SCAN+rVV10": 1.08, "optB88-vdW": 1.06, "RPBE": 1.23, "range": "0.17 eV, 15% of their mean size (0.02 eV without RPBE)"}, "reaction_energy_eV": {"rev-vdW-DF2": 0.48, "r²SCAN+rVV10": 0.59, "optB88-vdW": 0.45, "RPBE": 0.52, "range": "0.14 eV, 27% of their mean size (0.14 eV without RPBE)", "signs": "agree"}, "rates": {"about": "By transition-state theory, at kT/h over the highest in free energy of the top and the two sides, with no tunnelling, diffusion or count of equivalent paths. Where two fragments meet, a constant is per site, and is to be multiplied by both coverages. The adsorbate's atoms vibrate harmonically on a rigid slab, with imaginary modes and those under 50 cm⁻¹ raised to that, which understates the entropy of what is loosely bound.", "°C": [200, 300, 400], "forward": {"rev-vdW-DF2_zero_point_change_to_the_top_eV": -0.05, "rev-vdW-DF2_prefactor_over_the_top_at_300_°C_per_s": "1.6e+12", "log10_rate_constant_per_s": {"rev-vdW-DF2": [1.4, 3.3, 4.7], "r²SCAN+rVV10": [1.2, 3.1, 4.5], "optB88-vdW": [1.3, 3.3, 4.6], "RPBE": [-0.4, 1.8, 3.4], "range": [1.8, 1.5, 1.3], "range_without_RPBE": [0.2, 0.2, 0.2]}}, "backward": {"rev-vdW-DF2_zero_point_change_to_the_top_eV": -0.03, "rev-vdW-DF2_prefactor_over_the_top_at_300_°C_per_s": "2.9e+12", "log10_rate_constant_per_s": {"rev-vdW-DF2": [6.6, 7.6, 8.4], "r²SCAN+rVV10": [7.5, 8.4, 9.0], "optB88-vdW": [6.3, 7.4, 8.1], "RPBE": [5.2, 6.5, 7.4], "range": [2.3, 1.9, 1.6], "range_without_RPBE": [1.2, 1.0, 0.9]}}}, "in_rev-vdW-DF2": {"apart": {"Al(C2H5)*": "Al to 4 Al and 1 Ti", "Al*": "Al to 5 Al", "C2H5*": "C to 1 Al"}, "along_the_path": {"before": {"eV_against_the_top_on_the_structures_mesh": -1.01, "parting_Al1–C2_Å": 1.98, "bonded": "Al to 4 Al and 1 Ti"}, "top": {"eV_against_the_top_on_the_structures_mesh": 0.0, "parting_Al1–C2_Å": 2.48, "bonded": "Al to 4 Al and 1 Ti; C to 1 Al"}, "after": {"eV_against_the_top_on_the_structures_mesh": -0.63, "parting_Al1–C2_Å": 4.67, "bonded": "Al to 5 Al; C to 1 Al"}}, "at_the_top": {"bonds_to_the_slab_Å": {"Al1–Ti(s)": [2.6], "Al1–Al(s)": [2.68, 2.75, 2.98, 3.01], "C2–Al(s)": [2.12]}, "own_bonds_Å": {"Al1–C2": 2.48, "C2–H3": 1.12, "C2–H4": 1.11, "C2–C5": 1.54, "C5–H6": 1.1, "C5–H7": 1.1, "C5–H8": 1.1}, "bader_charge_e": -0.7, "bader_charges_e": {"Al1": 0.12, "C2": -0.72, "H3": -0.11, "H4": 0.0, "C5": 0.03, "H6": -0.01, "H7": -0.01, "H8": -0.01}, "work_function_eV": {"clean": 4.3, "with_it": 4.09}, "d_band_centre_of_the_bonded_atoms_when_clean_eV": 1.23, "moment_of_the_cell_μB": 0.34, "largest_move_of_a_slab_atom_Å": 0.24, "wavenumbers_cm-1": "95i 49 70 99 135 194 214 242 370 504 863 934 966 1164 1188 1351 1357 1434 1443 2663 2908 2915 2975 2979", "structure_Å": "Al1 0.00 0.00 1.25; C2 -1.46 -1.69 2.31; H3 -1.03 -0.82 2.89; H4 -2.55 -1.55 2.49; C5 -0.95 -2.97 3.00; H6 0.13 -3.10 2.84; H7 -1.45 -3.86 2.58; H8 -1.13 -2.96 4.08; Ti(s) 0.00 0.17 -1.34; Al(s) -1.43 -2.02 0.22; Al(s) 1.39 2.35 -0.01; Al(s) 1.41 -2.00 0.01; Al(s) -1.38 2.34 0.01"}}, "run_times": ["a search for a fragment's poses with the learned potential PET-MAD (92 atoms): 534 s on 16 vCPUs (Intel Xeon).", "a search for a step's saddles with the learned potential PET-MAD (92 atoms): 602 s on 16 vCPUs (AMD EPYC).", "rev-vdW-DF2 search for a saddle and its ends in our DFT code, with the learned potential PET-MAD choosing the steps, 2 runs (92 atoms): 500 to 684 s each on 16 vCPUs (AMD EPYC).", "rev-vdW-DF2 relaxation of a slab in our DFT code (84 atoms): 22 s on 16 vCPUs (AMD EPYC).", "rev-vdW-DF2 single point on a slab in our DFT code, with a search for lower electronic states, 3 runs (84 to 92 atoms): 16 to 452 s each on 16 vCPUs (AMD EPYC, Intel Xeon).", "r²SCAN+rVV10 single point on a slab in our DFT code, with a search for lower electronic states, 2 runs (84 to 92 atoms): 87 to 913 s each on 16 vCPUs (AMD EPYC).", "optB88-vdW single point on a slab in our DFT code, with a search for lower electronic states, 2 runs (84 to 92 atoms): 23 to 293 s each on 16 vCPUs (AMD EPYC, Intel Xeon).", "RPBE single point on a slab in our DFT code, with a search for lower electronic states, 2 runs (84 to 92 atoms): 21 to 251 s each on 16 vCPUs (AMD EPYC, Intel Xeon).", "searches for saddles and their ends with a learned potential, and not DFT (92 atoms): 42 s on one shared H100.", "rev-vdW-DF2 force constants of an adsorbate by finite differences in our DFT code, 2 runs (92 atoms): 230 to 293 s each on 16 vCPUs (AMD EPYC)."]}